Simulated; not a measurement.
{"formula": "BaPdAuGaSn", "space_group": "P4/nmm", "property": "band gap", "method": {"name": "HSE06, without phonons or spin–orbit coupling", "program": "dft", "known_error": "In our tests HSE06 closed several narrow gaps, of up to 0.3 eV, and an optical one of 0.75 eV. A zero can also be false where the real crystal has a lower symmetry."}, "values": {"band_gap_eV": 0.0, "band_gap_with_spin_orbit_eV": null}, "structure": {"origin_choice": 2, "cell": {"a": 4.69, "c": 10.863}, "sites": [["Ba", "2c", 0.25, 0.25, 0.2576], ["Pd", "2a", 0.75, 0.25, 0], ["Au", "2c", 0.25, 0.25, 0.6152], ["Ga", "2b", 0.75, 0.25, 0.5], ["Sn", "2c", 0.25, 0.25, 0.8821]], "relaxed_in": "r²SCAN", "starting_structure": "a calculated one from the Open Quantum Materials Database"}, "ground_state": {"method": "r²SCAN", "program": "dft", "energy_above_hull_meV_per_atom": 57, "band_gap_eV": 0.0, "band_gap_with_spin_orbit_eV": 0.0, "magnetic_order": "none"}, "notes_on_the_results": {"notes": ["HSE06 with spin–orbit coupling wasn't run, since so plain a metal would have no gap with it either."]}, "run_times": {"this_property": ["HSE06 single point with band energies (10 atoms, 64 k-points, bands at 7 k-points): 23 s on 16 vCPUs (AMD EPYC)."]}}